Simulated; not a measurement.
{"material": "amorphous SiO₂/largely crystalline HfO₂ with an oxide layer of 50% Ag and 50% Sr, at 10.9×10¹⁴ cations/cm²", "family": "thinner and thicker dipole layers between amorphous silica and largely crystalline hafnia", "design": {"dopant": "Ag", "codopant": "Sr", "share": 50, "cations": 12}, "added_cations_1e14_per_cm2": {"Ag": 5.44, "Sr": 5.44}, "method": "Learned potentials made this structure. NEP89 quenched the two films, and PET-MAD relaxed them, and then, with every mass set to 25 u, melted the middle of the stack at 5000 K, held it at 3200 K for 4.5 ps, cooled it to 1400 K in 9 ps and then to 100 K, and relaxed it. r²SCAN at 500 eV (PAW, Γ point, dipole correction) then relaxed it for up to 12 steps, towards 0.12 eV/Å. Atoms tagged 0 stayed where the potentials put them, and those tagged 2 moved as one body. The undoped stacks' and crystalline oxides' values were calculated beforehand in the DFT code, with the same PAW files. A threshold shift is the vacuum step of a blank, which is the same stack with a layer of HfO₂, less this stack's. The blank's layer has as many cations as this one. What HSE06 adds to the blank is taken from a blank with eight. No cell was tested for whether bonds still join the silica to the hafnia.", "check_against_measurements": "At this dose the method failed its check. With La, Al and Y, mean shifts from the blank were 0.37 V off, where predicting no shift gives 0.29, though the three came out in the measured order. From the stack with no layer, which wasn't the check's zero, they were 0.20 V off. The measured values were interpolated or scaled from other doses, and the other elements and quantities are unchecked at this one. No measured shift was compared for Ag. Measured with Sr alone, in other stacks: the most negative of five caps of unknown dose (Kirsch et al., Applied Physics Letters, 2008), whose shifts were 0.25 to 0.6 V in size (Sivasubramani et al., VLSI Symposium 2007).", "limits": "There is no silicon channel, gate metal or fixed charge, and the layer was put at the interface by hand. The potentials have no explicit long-range electrostatics. PET-MAD's energies favour large dipoles more than r²SCAN's do, so it probably exaggerates differences between layers. The slab's free faces can set its gap. The melt's height is fixed by an assumed volume for each oxide, which the added thickness mostly repeats.", "note": "This is one small glass. Its step scatters from glass to glass by 0.6 to 1.2 V, depending on the layer, so only the mean of many is a prediction. A state's shares are as the DFT code divides it among the atoms, and another division would give other shares.", "zero_of_the_shifts": "The blank only adds HfO₂ to HfO₂, which should shift nothing, yet its vacuum step lies 0.41 ± 0.05 V from that of the stack with no layer, for an unknown cause. So the zero of these shifts is unsure by about that much, and those from the blank were mostly more negative than the measured ones.", "threshold_shift_of_all_cells_V": {"mean": -1.502, "standard_error": 0.084, "cells": 121, "mean_from_the_stack_with_no_layer": -1.075}, "r2SCAN": {"vacuum_step_hafnia_less_silica_eV": -1.163, "slab_gap_eV": 2.584, "highest_filled_state_shares": {"O": 0.41, "Si": 0.02, "Hf": 0.0, "Ag": 0.56, "Sr": 0.0}, "lowest_empty_state_shares": {"O": 0.35, "Si": 0.03, "Hf": 0.02, "Ag": 0.58, "Sr": 0.02}, "threshold_shift_V": -0.51, "largest_force_left_eV_per_angstrom": 0.403, "dopants": {"Ag": {"effective_coordination_number": 2.37, "oxygen_bond_angstrom": 2.215, "share_of_its_oxygens_on_Si": 0.57, "share_of_its_oxygens_on_Hf": 0.43}, "Sr": {"effective_coordination_number": 5.16, "oxygen_bond_angstrom": 2.573, "share_of_its_oxygens_on_Si": 0.43, "share_of_its_oxygens_on_Hf": 0.68}}, "Si_O_Si_bridges": 40, "oxygens_on_one_Si": 16, "O_O_bonds": 0}, "structure_from_the_learned_potentials": {"cell_angstrom": [10.5, 10.5, 30.0], "elements": "O O O O O Si Si O Si Si Si Si O O O O O O Si O O O Si O Si Si O Si Si O O O O O O Si O O O O Si O O O O Si Si Si O O O Si Si Si O O O O O O O Si O O O Si O O Si Si O O Hf O O O Hf Hf O O O O Hf O O Hf O O Hf O Hf O O O Hf O O O O O Hf Hf O O O O O O O Hf O O O O O O O Hf Hf Hf Hf O O O O O Hf O O Hf Hf O O Hf Hf O O Hf Hf O Hf Hf O O O O Ag Ag Sr Sr O Ag O Sr Ag Sr O O O O Sr Sr Ag Ag O", "tags": "000111011101001011000011101100111010001100010100101011000010011110001111122112112121112111222211122221122222211211121122211122222212112112111221111111111111111111111", "positions_angstrom": [[0.65, 7.372, 8.701], [7.923, 1.244, 8.929], [8.606, 9.774, 5.916], [5.686, 2.602, 14.595], [4.656, 1.351, 12.48], [7.169, 5.651, 9.971], [7.054, 9.508, 6.359], [5.801, 6.072, 10.632], [8.244, 2.847, 9.3], [1.326, 6.836, 12.339], [3.577, 5.791, 7.291], [7.648, 9.34, 15.581], [9.646, 9.429, 8.224], [1.666, 3.479, 5.364], [10.229, 7.277, 12.488], [0.365, 2.667, 7.462], [1.445, 3.592, 10.026], [1.401, 6.037, 10.916], [6.63, 6.561, 7.094], [2.725, 1.775, 6.986], [2.504, 6.864, 6.692], [7.392, 6.573, 8.539], [4.34, 1.932, 14.007], [9.046, 8.214, 10.322], [6.986, 9.349, 12.745], [6.426, 0.661, 8.667], [5.552, 0.698, 10.031], [0.451, 2.85, 11.064], [10.016, 9.482, 6.656], [9.395, 3.806, 5.592], [9.517, 2.791, 10.28], [8.457, 5.856, 10.963], [5.473, 9.417, 11.978], [0.58, 0.2, 6.473], [6.537, 9.358, 14.324], [1.262, 1.297, 7.476], [8.175, 3.65, 7.905], [7.003, 2.709, 5.665], [7.155, 3.915, 9.994], [3.504, 4.548, 11.262], [0.353, 3.848, 6.316], [1.536, 0.612, 8.904], [5.041, 6.431, 7.383], [6.737, 9.158, 16.891], [3.737, 4.37, 6.546], [8.855, 7.288, 11.626], [5.783, 1.675, 5.975], [3.136, 2.977, 5.98], [0.378, 3.375, 12.586], [4.432, 2.27, 5.248], [2.337, 7.919, 16.512], [7.929, 3.869, 6.318], [2.379, 4.937, 10.211], [1.673, 0.142, 10.422], [6.676, 9.743, 7.932], [6.801, 7.912, 6.189], [5.627, 1.62, 7.609], [6.175, 0.134, 5.533], [0.829, 9.282, 10.453], [0.434, 5.36, 6.932], [0.163, 8.031, 6.239], [10.304, 8.562, 9.417], [0.946, 1.273, 11.338], [7.992, 10.495, 12.372], [7.586, 7.848, 12.456], [0.928, 6.899, 7.145], [2.892, 5.455, 8.723], [7.207, 5.324, 6.208], [4.723, 0.209, 11.343], [7.811, 3.068, 18.486], [3.126, 2.987, 13.824], [6.423, 3.255, 17.733], [8.427, 0.59, 20.573], [1.438, 0.057, 22.74], [10.182, 8.163, 24.75], [1.316, 2.729, 18.167], [1.519, 4.018, 14.22], [3.185, 1.474, 23.223], [1.36, 8.034, 19.928], [10.138, 1.485, 21.111], [6.686, 0.104, 24.694], [0.791, 9.474, 14.7], [10.183, 6.722, 23.226], [3.888, 0.766, 15.064], [6.564, 1.341, 21.086], [8.705, 5.25, 20.604], [4.934, 7.837, 22.936], [3.037, 1.246, 21.085], [1.343, 2.459, 20.123], [8.648, 6.422, 18.985], [4.934, 9.31, 24.325], [8.445, 5.309, 22.74], [3.184, 0.105, 24.696], [8.431, 7.835, 22.938], [0.101, 7.962, 15.763], [3.648, 9.153, 20.659], [3.33, 6.533, 21.147], [6.68, 8.163, 24.752], [4.934, 2.588, 22.933], [6.686, 5.353, 24.695], [4.935, 4.06, 24.323], [1.587, 5.663, 20.491], [9.108, 3.698, 17.752], [10.187, 5.354, 24.7], [3.185, 5.355, 24.698], [3.185, 8.165, 24.75], [8.446, 0.057, 22.74], [1.437, 5.307, 22.741], [10.187, 0.103, 24.698], [0.428, 4.381, 17.135], [0.003, 4.153, 20.383], [8.435, 2.586, 22.938], [7.599, 3.715, 19.992], [10.21, 6.603, 21.114], [10.248, 8.815, 17.51], [1.434, 7.835, 22.939], [9.229, 9.376, 20.204], [3.204, 6.27, 17.123], [3.183, 6.725, 23.225], [6.682, 6.724, 23.226], [1.435, 9.31, 24.325], [1.579, 5.914, 13.65], [2.668, 3.936, 20.417], [8.608, 8.038, 15.388], [4.939, 0.061, 22.74], [10.186, 2.913, 24.747], [8.435, 9.309, 24.325], [6.683, 2.914, 24.749], [1.437, 2.586, 22.936], [1.437, 4.059, 24.325], [9.996, 7.906, 19.238], [3.187, 2.913, 24.749], [2.371, 4.678, 16.151], [5.032, 7.548, 20.409], [6.684, 1.476, 23.224], [1.256, 0.411, 19.316], [4.475, 0.693, 18.55], [8.438, 4.059, 24.324], [1.788, 9.787, 20.775], [6.149, 9.198, 20.142], [4.917, 0.252, 20.396], [10.186, 1.472, 23.223], [4.936, 5.31, 22.739], [1.501, 5.723, 18.47], [8.456, 0.254, 15.598], [8.222, 1.452, 18.738], [5.11, 5.288, 12.74], [5.113, 3.264, 10.69], [9.872, 0.7, 13.56], [5.104, 4.09, 20.574], [6.609, 6.388, 21.054], [4.143, 7.35, 11.135], [3.208, 10.384, 10.867], [3.263, 8.942, 14.415], [3.125, 9.628, 17.738], [10.229, 0.857, 17.216], [4.635, 6.644, 18.679], [4.781, 6.341, 15.911], [2.451, 7.984, 12.378], [10.441, 5.979, 16.087], [6.857, 6.791, 17.183], [6.043, 1.084, 16.668], [5.302, 4.472, 15.318], [2.81, 1.862, 16.745], [0.367, 3.028, 15.525]]}, "structure_after_r2SCAN": {"cell_angstrom": [10.5, 10.5, 30.0], "elements": "O O O O O Si Si O Si Si Si Si O O O O O O Si O O O Si O Si Si O Si Si O O O O O O Si O O O O Si O O O O Si Si Si O O O Si Si Si O O O O O O O Si O O O Si O O Si Si O O Hf O O O Hf Hf O O O O Hf O O Hf O O Hf O Hf O O O Hf O O O O O Hf Hf O O O O O O O Hf O O O O O O O Hf Hf Hf Hf O O O O O Hf O O Hf Hf O O Hf Hf O O Hf Hf O Hf Hf O O O O Ag Ag Sr Sr O Ag O Sr Ag Sr O O O O Sr Sr Ag Ag O", "tags": "000111011101001011000011101100111010001100010100101011000010011110001111122112112121112111222211122221122222211211121122211122222212112112111221111111111111111111111", "positions_angstrom": [[0.65, 7.372, 8.701], [7.923, 1.244, 8.929], [8.606, 9.774, 5.916], [5.437, 2.404, 14.609], [4.565, 1.364, 12.366], [7.155, 5.61, 9.937], [7.054, 9.508, 6.359], [5.785, 6.049, 10.573], [8.225, 2.844, 9.295], [1.297, 6.797, 12.331], [3.577, 5.791, 7.291], [7.604, 8.93, 15.434], [9.646, 9.429, 8.224], [1.666, 3.479, 5.364], [10.182, 7.222, 12.47], [0.365, 2.667, 7.462], [1.446, 3.554, 9.984], [1.39, 5.946, 10.95], [6.63, 6.561, 7.094], [2.725, 1.775, 6.986], [2.504, 6.864, 6.692], [7.392, 6.573, 8.539], [4.111, 1.792, 13.901], [9.032, 8.158, 10.286], [6.915, 9.258, 12.684], [6.426, 0.661, 8.667], [5.521, 0.687, 10.001], [0.432, 2.851, 11.033], [10.016, 9.482, 6.656], [9.395, 3.806, 5.592], [9.509, 2.788, 10.245], [8.453, 5.787, 10.921], [5.426, 9.381, 11.904], [0.58, 0.2, 6.473], [6.414, 9.106, 14.247], [1.262, 1.297, 7.476], [8.175, 3.65, 7.905], [7.003, 2.709, 5.665], [7.108, 3.883, 9.973], [3.538, 4.478, 11.2], [0.353, 3.848, 6.316], [1.536, 0.612, 8.904], [5.041, 6.431, 7.383], [6.724, 8.715, 16.759], [3.737, 4.37, 6.546], [8.817, 7.227, 11.574], [5.783, 1.675, 5.975], [3.136, 2.977, 5.98], [0.306, 3.467, 12.506], [4.432, 2.27, 5.248], [2.143, 7.447, 16.375], [7.929, 3.869, 6.318], [2.381, 4.888, 10.196], [1.638, 0.14, 10.421], [6.676, 9.743, 7.932], [6.801, 7.912, 6.189], [5.627, 1.62, 7.609], [6.175, 0.134, 5.533], [0.768, 9.298, 10.472], [0.434, 5.36, 6.932], [0.163, 8.031, 6.239], [10.292, 8.555, 9.412], [0.931, 1.282, 11.343], [7.931, 10.416, 12.402], [7.515, 7.768, 12.346], [0.928, 6.899, 7.145], [2.892, 5.455, 8.723], [7.207, 5.324, 6.208], [4.67, 0.177, 11.296], [7.7, 2.389, 18.449], [2.887, 2.842, 13.783], [6.202, 2.5, 17.906], [8.398, -0.186, 20.393], [1.387, -0.657, 22.563], [10.131, 7.448, 24.573], [1.064, 2.134, 17.939], [1.263, 3.958, 14.254], [3.134, 0.759, 23.047], [1.339, 7.41, 19.803], [10.136, 0.696, 20.934], [6.636, -0.61, 24.518], [0.643, 9.131, 14.712], [10.132, 6.008, 23.05], [3.695, 0.474, 14.792], [6.531, 0.607, 20.911], [8.552, 4.674, 20.436], [4.883, 7.122, 22.76], [2.991, 0.595, 20.905], [1.236, 1.818, 19.889], [8.547, 5.779, 18.773], [4.884, 8.596, 24.148], [8.395, 4.594, 22.564], [3.134, -0.61, 24.52], [8.38, 7.12, 22.762], [0.05, 7.39, 15.346], [3.582, 8.486, 20.538], [3.249, 5.823, 20.982], [6.63, 7.448, 24.576], [4.883, 1.874, 22.756], [6.635, 4.639, 24.519], [4.884, 3.345, 24.147], [1.483, 4.983, 20.343], [8.834, 3.163, 17.581], [10.136, 4.639, 24.523], [3.134, 4.641, 24.521], [3.134, 7.45, 24.574], [8.395, -0.658, 22.564], [1.386, 4.593, 22.564], [10.136, -0.612, 24.521], [0.153, 3.815, 17.044], [-0.066, 3.467, 20.218], [8.384, 1.871, 22.761], [7.583, 3.031, 19.962], [10.135, 5.924, 20.936], [10.133, 7.986, 17.202], [1.383, 7.121, 22.763], [9.243, 8.677, 19.836], [3.076, 5.862, 17.027], [3.132, 6.01, 23.049], [6.631, 6.01, 23.05], [1.384, 8.595, 24.149], [1.467, 5.995, 13.754], [2.584, 3.302, 20.057], [8.527, 7.626, 15.103], [4.888, -0.653, 22.563], [10.136, 2.198, 24.571], [8.384, 8.594, 24.149], [6.632, 2.2, 24.572], [1.387, 1.871, 22.76], [1.386, 3.344, 24.148], [10.054, 7.124, 18.942], [3.136, 2.199, 24.573], [2.267, 4.265, 16.172], [4.942, 6.877, 20.304], [6.633, 0.761, 23.048], [1.27, -0.215, 19.069], [4.444, -0.014, 18.384], [8.387, 3.345, 24.148], [1.72, 9.175, 20.583], [6.098, 8.476, 19.972], [4.875, -0.447, 20.217], [10.135, 0.758, 23.047], [4.885, 4.595, 22.562], [1.064, 5.299, 18.345], [8.394, -0.158, 15.483], [8.259, 0.826, 18.64], [5.241, 5.08, 12.596], [4.95, 3.147, 10.312], [9.883, 0.53, 13.598], [5.034, 3.333, 20.293], [6.582, 5.698, 20.875], [4.132, 7.258, 11.174], [3.171, 10.326, 10.807], [3.389, 8.502, 14.434], [2.976, 9.137, 17.55], [10.189, 0.004, 17.102], [4.537, 6.034, 18.547], [4.571, 6.196, 15.763], [2.423, 7.939, 12.329], [10.351, 5.242, 15.654], [6.75, 6.415, 17.098], [5.843, 0.616, 16.445], [5.065, 4.309, 15.172], [2.476, 1.416, 16.377], [0.278, 2.581, 15.338]]}, "run_times": ["melt and quench of 2 cells with the learned potential PET-MAD, 64 runs (165 atoms): 2,866 to 7,043 s each on 4 vCPUs (AMD EPYC, Intel Xeon).", "r²SCAN relaxation, 124 runs (165 atoms): 115 to 1,288 s each on 16 vCPUs (AMD EPYC, Intel Xeon).", "HSE06 single point, 4 runs (165 atoms): 513 to 999 s each on 16 vCPUs (AMD EPYC, Intel Xeon)."]}